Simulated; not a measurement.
{"formula": "Ag3PS3", "space_group": "P2_1/c", "property": "electric field gradients and quadrupole couplings", "method": {"name": "r²SCAN", "program": "dft", "known_error": "In our tests on 74 crystals, 83 quadrupole couplings of various elements lay typically 10% from the measured ones, and within 25% four times in five, though small ones can be far off."}, "notes": ["The gradients are for atoms at rest. Vzz is the tensor's principal value of largest size. A coupling is the size of eQVzz/h, for the isotope's tabulated quadrupole moment Q (Stone, IAEA, INDC(NDS)-0833, 2021). A site's number counts its element's sites in the structure's order.", "The remaining notes are on the crystal's structure and ground state.", "r²SCAN puts Cu's and Ag's filled d levels too high, so such a compound's gap is typically 0.6 to 1.1 eV too narrow, and can close."], "caution": "The crystal's structure or ground state is in some doubt; see the notes after the results.", "values": {"sites": {"Ag1": {"Vzz_1e21_V_per_m2": -16.2, "asymmetry": 0.34}, "Ag2": {"Vzz_1e21_V_per_m2": -9.24, "asymmetry": 0.38}, "Ag3": {"Vzz_1e21_V_per_m2": 14.3, "asymmetry": 0.4}, "P": {"Vzz_1e21_V_per_m2": -11.0, "asymmetry": 0.13}, "S1": {"Vzz_1e21_V_per_m2": 13.1, "asymmetry": 0.27, "Vzz_axis": "at 15° to its shortest bond (to P)", "isotope": "33S", "quadrupole_coupling_size_MHz": 22.0, "highest_NQR_line_MHz": 11.1}, "S2": {"Vzz_1e21_V_per_m2": 14.6, "asymmetry": 0.46, "Vzz_axis": "along c (towards a neighbouring P)", "isotope": "33S", "quadrupole_coupling_size_MHz": 24.5, "highest_NQR_line_MHz": 12.7}, "S3": {"Vzz_1e21_V_per_m2": 13.5, "asymmetry": 0.42, "Vzz_axis": "towards a neighbouring P", "isotope": "33S", "quadrupole_coupling_size_MHz": 22.7, "highest_NQR_line_MHz": 11.7}}}, "structure": {"cell": {"a": 6.429, "b": 16.624, "c": 6.178, "beta": 116.25}, "sites": [["Ag", "4e", 0.0755, 0.2464, 0.2943], ["Ag", "4e", 0.158, 0.0965, 0.6142], ["Ag", "4e", 0.3475, 0.6895, 0.1157], ["P", "4e", 0.2113, 0.5754, 0.5701], ["S", "4e", 0.1131, 0.1374, 0.0475], ["S", "4e", 0.235, 0.5609, 0.2397], ["S", "4e", 0.4566, 0.6672, 0.7606]], "relaxed_in": "r²SCAN", "starting_structure": "a guess, made by putting other elements into another crystal's structure, and relaxing or resizing it with learned potentials"}, "ground_state": {"method": "r²SCAN", "program": "dft", "energy_above_hull_meV_per_atom": 59, "magnetic_order": "none"}, "notes_on_the_results": {"notes": ["By Löwdin's projections, S1's p orbital along the axis of Vzz holds 1.26 electrons, and the two across it 1.69 each on average; S2's p orbital along the axis of Vzz holds 1.24 electrons, and the two across it 1.73 each on average; S3's p orbital along the axis of Vzz holds 1.27 electrons, and the two across it 1.73 each on average. These counts move charge from anions to cations, so they compare only between sites with like neighbours, and to about 0.03 electron. In our tests such counts followed large changes of a gradient, but not always those of about 10%.", "The remaining notes are on the crystal's structure and ground state.", "Another structure of this formula, one built by analogy with a form of Ag₃AsS₃, in space group C2/c, lies 28 meV per atom below the crystal."]}, "run_times": {"this_property": ["r²SCAN single point with electric field gradients (28 atoms, 72 k-points): 10 s on 16 vCPUs (AMD EPYC).", "r²SCAN single point (28 atoms, 72 k-points): 43 s on 16 vCPUs (Intel Xeon).", "Together these used 14 vCPU-minutes."]}}